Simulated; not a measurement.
{"formula": "Ag9Zn2In", "space_group": "P4/mmm", "property": "plasma frequency and Fermi velocity", "method": {"name": "r²SCAN", "program": "The DFT code and BoltzTraP2 26.3.1", "known_error": "In our tests on 28 metals, its plasma frequencies missed the measured ones by 13% in the median and were mostly too high, most of all in the magnets Fe and FeSn, at 1.7 and 2.6 times the measured."}, "notes": ["BoltzTraP2 interpolated the bands from 4232 irreducible k-points. The sums over the Fermi surface are at 300 K, without spin–orbit coupling. The plasma frequency is Drude's, unscreened. All electrons are taken to have one mean free path λ, which isn't calculated. Correlations that make electrons heavier are left out."], "structure": {"cell": {"a": 4.107, "c": 12.161}, "sites": [["Ag", "1a", 0, 0, 0], ["Ag", "2e", 0, 0.5, 0.5], ["Ag", "2g", 0, 0, 0.3387], ["Ag", "4i", 0, 0.5, 0.1766], ["Zn", "2h", 0.5, 0.5, 0.3383], ["In", "1c", 0.5, 0.5, 0]], "relaxed_in": "r²SCAN", "starting_structure": "a calculated one from the Alexandria database"}, "values": {"plasma_frequency_eV": 7.72, "rms_fermi_velocity_1e5_m_per_s": 11.9, "resistivity_times_mean_free_path_1e-16_ohm_m2": 10.2, "lowest_plasma_frequency_eV": 7.3, "highest_plasma_frequency_eV": 7.93, "resistivity_times_mean_free_path_along_best_axis_1e-16_ohm_m2": 9.7, "resistivity_times_mean_free_path_along_worst_axis_1e-16_ohm_m2": 11.4}, "ground_state": {"method": "r²SCAN", "program": "dft", "energy_above_hull_meV_per_atom": 18, "magnetic_order": "none"}, "notes_on_the_results": {"notes": ["The plasma frequency is 7.93 eV in the ab plane and 7.30 along c, with a root mean square of 7.72. On their own k-mesh, these sums have 0.27 states per eV and atom at the Fermi level.", "The resistivity times λ is 9.70 × 10⁻¹⁶ Ω m² in the ab plane and 11.4 along c, with a harmonic mean of 10.2."]}, "run_times": {"this_property": ["r²SCAN single point with band energies (12 atoms, 256 k-points, bands at 50 k-points): 21 s on 4 vCPUs (AMD EPYC).", "r²SCAN single point with band energies, 17 runs (12 atoms, 256 k-points): from 15 s (bands at 112 k-points) to 51 s (bands at 705 k-points) on 16 vCPUs, summing to 8.1 min.", "BoltzTraP2, band interpolation and Boltzmann transport, 5 runs (12 atoms): from 12 s (7 bands, 676 irreducible k-points) to 32 s (8 bands, 1,632 irreducible k-points) on 4 vCPUs (AMD EPYC), summing to 91 s.", "BoltzTraP2, band interpolation and Boltzmann transport (12 atoms, 8 bands, 4,232 irreducible k-points): 2.1 min on 32 vCPUs (AMD EPYC).", "Together these used 3.4 vCPU-hours."]}}